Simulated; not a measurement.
{"formula": "Ba6As2PN", "space_group": "P2_1/c", "property": "band gap under pressure", "method": {"name": "r²SCAN+rVV10, from cells of slightly less and more volume with the shape and atoms relaxed, at 0 K", "program": "dft", "known_error": "In our tests of r²SCAN on nine mostly stiff crystals without moments, the gap's dE/d ln V was on average 1.0 eV from the measured one and its dE/dP 7 meV per GPa, though a soft crystal's error per GPa can be many times that."}, "caution": "Some of these results are doubtful; see the notes after them.", "structure": {"cell": {"a": 7.675, "b": 8.227, "c": 13.433, "beta": 124.48}, "sites": [["Ba", "4e", 0.1498, 0.0526, 0.2667], ["Ba", "4e", 0.2643, 0.6768, 0.0571], ["Ba", "4e", 0.3901, 0.205, 0.0634], ["As", "4e", 0.2749, 0.0733, 0.75], ["P", "2a", 0, 0, 0], ["N", "2d", 0.5, 0, 0.5]], "relaxed_in": "r²SCAN+rVV10", "starting_structure": "a calculated one from the Alexandria database"}, "values": {"gap_slope_with_pressure_meV_per_GPa": 12.1, "gap_slope_with_log_volume_eV": -0.42, "least_direct_gap_slope_with_log_volume_eV": -0.42, "hydrostatic_bulk_modulus_GPa": 34.9}, "ground_state": {"method": "r²SCAN+rVV10", "program": "dft", "energy_above_hull_meV_per_atom": 54, "band_gap_eV": 0.82, "magnetic_order": "none"}, "notes_on_the_results": {"notes": ["With 2% less and more volume (steps of 0.02 in ln V), and the shape and atoms relaxed, the pressure changes by +0.72 and −0.67 GPa, which is a bulk modulus of 34.9 GPa. Each 1% of volume changes a by 0.39%, b by 0.22% and c by 0.37%, and the angles too.", "The r²SCAN+rVV10 gap changes by +7 meV when squeezed and by −10 meV when stretched, so dE/d ln V is −0.42 eV and dE/dP is 12.1 meV per GPa.", "The gap stays direct, so the least direct gap has nearly the same slope.", "A slope of under 1 eV in the volume is within the method's error, so even its sign is unsure.", "The remaining notes are on the crystal's structure and ground state.", "At its size, the gap in r²SCAN+rVV10 is typically 20 to 40% too narrow, by our tests, and can be under half the real one."]}, "run_times": {"this_property": ["r²SCAN+rVV10 relaxation in a fixed cell, 9 runs (20 atoms, 60 k-points): from 13 s (1 step) to 41 s (3 steps) on 16 vCPUs, summing to 4.3 min.", "r²SCAN+rVV10 single point with band energies, 3 runs (20 atoms, 36 k-points, bands at 47 k-points): 19 to 23 s each on 16 vCPUs (AMD EPYC), summing to 62 s.", "Together these used 85 vCPU-minutes."]}}